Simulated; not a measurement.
{"formula": "Ti2GeSi3", "space_group": "C222_1", "property": "phonon-limited electrical resistivity", "method": {"name": "Harmonic phonons and their coupling to the electrons by linear response in r²SCAN, without spin–orbit coupling, and then the Boltzmann equation, whose result our own script scales to the converged plasma energy", "program": "dft", "known_error": "In our tests it gave 0.35 to 1.6 times the measured resistivities of 37 compounds, and typically 0.85 times."}, "notes": ["The resistivity is the ordered model's. Scattering by disorder is left out, and can far outweigh the phonons', so the disordered alloy's may be many times higher.", "The mesh of phonons stands for a supercell 12 Å wide. The electrons' smearing of 0.4 eV, with which the phonons were calculated, can hide a weak charge-density wave.", "The resistivity that is given without an axis is the inverse of the conductivity's mean over directions, the mean free path is a mean too, and the plasma energy a root mean square.", "In our tests on 20 superconductors, λ in r²SCAN was typically 1.5 times the value inferred from experiment."], "values": {"resistivity_300K_microohm_cm": 13, "resistivity_by_axis_300K_microohm_cm": {"a": 12, "b": 13, "c": 13}, "resistivity_rise_300K_percent_per_K": 0.41, "resistivity_77K_microohm_cm": 1.0, "resistivity_of_8nm_wire_along_best_of_three_axes_300K_microohm_cm": 24, "current_weighted_mean_free_path_300K_nm": 11, "drude_lifetime_300K_fs": 14, "electronic_thermal_conductivity_by_wiedemann_franz_300K_W_per_m_K": 58, "plasma_energy_eV": 5.2, "plasma_energy_by_axis_eV": {"a": 5.3, "b": 5.2, "c": 4.9}, "root_mean_square_fermi_speed_1e6_m_per_s": 0.63, "states_of_both_spins_at_fermi_level_per_eV_per_atom": 0.37, "electron_phonon_coupling_lambda": 0.33, "transport_electron_phonon_coupling": 0.34, "phonon_energy_below_which_half_of_the_transport_coupling_lies_meV": 29, "phonon_energy_below_which_half_of_the_resistivity_at_77K_lies_meV": 23}, "structure": {"cell": {"a": 4.843, "b": 8.335, "c": 8.581}, "sites": [["Ti", "4a", 0.2472, 0, 0], ["Ti", "4b", 0, 0.751, 0.25], ["Ge", "4b", 0, 0.4146, 0.25], ["Si", "4b", 0, 0.0873, 0.25], ["Si", "8c", 0.244, 0.1638, 0.4968]], "relaxed_in": "r²SCAN", "starting_structure": "an ordered model of a disordered alloy, made by putting other elements into a structure from the Materials Project or the Crystallography Open Database and relaxing it with the learned potential PET-OMat"}, "ground_state": {"method": "r²SCAN", "program": "dft", "energy_above_hull_meV_per_atom": 65, "magnetic_order": "none"}, "notes_on_the_results": {"notes": ["In μΩ cm, the resistivity is 1207 times the transport coupling, λ_tr, over the square of the plasma energy in eV, times 0.89 for how fully 300 K excites the phonons, and times 0.93 for the rest: the current favours the states that scatter least, and the bands change within kT of the Fermi level. The rise with temperature and the value at 77 K are by Ziman's formula, which at 77 K lay 10 to 80% above the full Boltzmann equation in our tests.", "The wire is a square one along a, the best of three directions at right angles, whose walls scatter every electron diffusely. Wires in other directions may differ: in our two tests on cubic metals, they gave up to 7% more in NiAl, and about twice as much in ReO₃.", "The mean free path isn't scaled to the converged plasma energy, and its convergence with the mesh for the Fermi surface wasn't checked. With an eighth of the points on the mesh for the Fermi surface, the resistivity comes out within 1%, and the wire's differs by 1%. The density of states on the mesh for the Fermi surface is 4% above the converged one, so λ is probably about as much too high. The phonons' own mesh wasn't refined. The phonons were calculated directly at only some of the wavevectors that would double the primitive cell, so an instability there could be missed. They are only interpolated at q = (0, 0, 0.5), q = (0, 1, 0.5) and q = (0.5, 0.5, 0) in the reciprocal axes of the cell that is given."]}, "run_times": {"this_property": ["r²SCAN single point, 2 runs (12 atoms): 7 s (48 k-points) and 33 s (500 k-points) on 4 vCPUs (AMD EPYC).", "r²SCAN relaxation (12 atoms, 256 k-points, 4 steps): 13 s on 16 vCPUs (AMD EPYC).", "r²SCAN DFPT electron–phonon coupling with its ground state, Boltzmann resistivity and Eliashberg equations (12 atoms, 324 k-points, 12-point q-mesh, 6,144-point fine k- and q-mesh): 2.1 h on 60 vCPUs (Intel Xeon).", "Together these used 129 vCPU-hours."]}}